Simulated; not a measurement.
{"formula": "V3Fe", "space_group": "Pm-3n", "property": "electric field gradients and quadrupole couplings", "method": {"name": "r²SCAN", "program": "dft", "known_error": "In our tests on 74 crystals, none a known magnet or with a U, 83 quadrupole couplings lay typically 10% from the measured ones, but small ones can be far off, and in four salts with nearly degenerate d orbitals Fe's Mössbauer splittings were mostly 1.6 to 3 times too large."}, "notes": ["The gradients are for atoms at rest. Vzz is the tensor's principal value of largest size. A coupling is the size of eQVzz/h, for the isotope's tabulated quadrupole moment Q (Stone, IAEA, INDC(NDS)-0833, 2021).", "The gradients are those of the magnetic state, whose order, uneven filling of the orbitals or slight distortion can give a site a gradient or an asymmetry that the structure's symmetry forbids. Where it makes a site's atoms differ, the largest is given. An NQR line leaves out the hyperfine field of that order, which would split it.", "The remaining notes are on the crystal's structure and ground state.", "A real form can lie above another if it is made at high pressure or temperature. DFT can also misrank two forms, as r²SCAN puts rutile above anatase, and hcp Co above bcc.", "r²SCAN puts the magnetic metals Cr, Fe and Co too low in energy beside many of their compounds, so one that has been made can seem unstable, most of all where that element is among its competing phases.", "r²SCAN can give a metal moments that are too large, or that the real one lacks, and can choose the wrong order."], "structure": {"cell": {"a": 4.64}, "sites": [["V", "6c", 0.25, 0, 0.5], ["Fe", "2a", 0, 0, 0]], "relaxed_in": "r²SCAN", "starting_structure": "a calculated one from the Materials Project"}, "values": {"sites": {"V": {"Vzz_1e21_V_per_m2": 4.8, "asymmetry": 0.03, "Vzz_axis": "along ⟨100⟩ (towards a neighbouring V)", "isotope": "51V", "quadrupole_coupling_size_MHz": 6.03, "highest_NQR_line_MHz": 1.29}, "Fe": {"Vzz_1e21_V_per_m2": 0.0}}}, "ground_state": {"method": "r²SCAN", "program": "dft", "energy_above_hull_meV_per_atom": 13, "magnetic_order": "antiferromagnetic"}, "notes_on_the_results": {"notes": ["Among the atoms of V, Vzz lies along 3 different directions.", "By Löwdin's projections, V's d orbitals hold 4.04 electrons, and dxy + dx²−y² − (dxz + dyz)/2 − dz² is −0.31, with z along the axis of Vzz. These counts move charge from anions to cations, so they compare only between sites with like neighbours, and to about 0.03 electron. A positive imbalance makes Vzz more positive, but uneven p orbitals, which aren't counted, often outweigh it.", "The remaining notes are on the crystal's structure and ground state.", "The crystal lies 13 meV per atom above another structure of this formula, one built by analogy with a form of Mn₃Fe, in space group P4/mmm."]}, "run_times": {"this_property": ["r²SCAN single point with electric field gradients (16 atoms, 1,024 k-points, spin-polarised): 31 s on 16 vCPUs (AMD EPYC).", "r²SCAN single point with electric field gradients (16 atoms, 432 k-points, spin-polarised): 54 s on 4 vCPUs (AMD EPYC).", "r²SCAN single point (16 atoms, 432 k-points, spin-polarised): 50 s on 4 vCPUs (Intel Xeon).", "Together these used 15 vCPU-minutes."]}}